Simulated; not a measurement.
{"reaction": "[GeF₄(OH)₂]²⁻ + HF ⇌ [GeF₅(OH)]²⁻ + H₂O", "what": "Exchange of hydroxide, oxide or water for HF, to give Ge(IV) with 5 × fluoride, at a net charge of −2", "ligand": {"name": "fluoride", "as_a_neutral_molecule": "HF", "SMILES_without_its_movable_protons,_and_with_its_donors_numbered": "[F-:1]"}, "about": "An equilibrium in water at 25 °C and infinite dilution, of the sort that decides what wet etches, cleans and polishes dissolve and keep in solution. A complex here has one central atom, and is given in its lowest form found, with whatever number of bound waters that has. Ions and ligands are crossed to fill series, so many of these species would really precipitate, polymerise or react further, or form too slowly to be seen, and none of that is considered.", "series": ["Exchange of hydroxide, oxide or water for HF, to give M(IV) with 5 × fluoride, at a net charge of −2", "Exchange of hydroxide, oxide or water for L, with a charge of 0, to give Ge(IV) with 5 × L, at a net charge of −2", "Exchange of hydroxide, oxide or water for HF, to give Ge(IV) with n × fluoride, at a net charge of −2", "Exchange of hydroxide, oxide or water for HF, to give Ge(IV) with 5 × fluoride, at a net charge of q"], "method": {"solvent": "There are two models of the water, both inside a continuum. The fuller one gives each solute 12 explicit outer waters, beyond any that are bound to its centre. The other has no outer waters. The continuum has no hydrogen bonds, and hydrates small or highly charged ions too weakly, so without outer waters a reaction that neutralises charge is often too favourable by many powers of ten.", "structures": "The learned potential OrbMol-v2, with a cheap continuum and corrections from DFT, searched the number of bound waters, the donors, the protons' places, the shape and the conformation. The lowest forms were then relaxed in B3LYP-D4 by PySCF, in C-PCM water with SMD's radii, with def2-SVP on H to F, def2-TZVP on heavier atoms (less the main groups' f functions), and diffuse functions on N, chalcogens and halogens. They were ranked by their free energy in ωB97M-V, the main method, less 8 kJ/mol for each bound water, which is our estimate of its gain from outer waters. The lowest was given outer waters, as were any close second and any likely form with one or two more bound waters, which may last only among outer ones. The lowest of those was then taken, by that method and the potential's vibrations, or by DFT's own where those were in doubt. It's used in every method. The model with no outer waters uses the form from which that cluster was begun, which needn't be its own lowest. Except under its clusters, a species is described below as it is with no outer waters.", "outer_waters": "The learned potential searched about 250 arrangements of the outer waters on that form, and B3LYP-D4 relaxed the whole of the likeliest cluster in which the solute keeps its protons and ligands. Its vibrations are from one-sided differences of DFT's forces, less the potential's estimate of their anharmonic error. A solute X has the chemical potential of X(H₂O)₁₂, less that of (H₂O)₁₂ at a twelfth of the liquid's concentration. One minimum so stands for the liquid's many arrangements. Bound waters may come off as it relaxes, which leaves more than 12 outer ones, and those further ones are subtracted at water's own chemical potential. The solute's conformation isn't searched again among the waters, so it may keep an inner hydrogen bond that they would really open. A free ligand, or an ion with only water's ligands, usually has the mean of two or three independent searches. Any CCSD(T) value with outer waters is ωB97M-V's, plus what CCSD(T) changes in the reaction without them, in which each proton is for this counted as H₃O⁺ less H₂O. There is none if a species has another form among the waters.", "free_energies": "All methods share the terms for nuclear motion: a rigid rotor with B3LYP-D4's unscaled harmonic vibrations, from differences of its forces, with Grimme's free-rotor entropy for modes under about 100 cm⁻¹. Small imaginary wavenumbers, which waters' nearly free turns often give, count as real. The terms include the spin's multiplicity and the symmetry number, which for a complex and its clusters is that of its donors on the nearest ideal polyhedron, halved if it's chiral and its ligand isn't. A linear complex has the whole molecule's, if that is larger. Other forms, conformers and orbital degeneracy aren't counted. Solutes are at 1 mol/L, and water is the pure liquid.", "energies": "Final energies are single points by PySCF, in the def2-TZVPD basis with density fitting, in SMD's continuum of water at 25 °C, with SMD18's radii for Br and I and at least 2 Å for each metal. Elements past Kr have def2's scalar-relativistic core potentials, and there is no other relativity, no spin–orbit coupling and no counterpoise correction. The second continuum is C-PCM, with 1.2 times the van der Waals radii (1.32 Å for H, and at least 2.4 Å for metals) and no surface tensions. The values in a vacuum are on the same structures. There most ions with two or more negative charges don't bind their last electrons, which only the basis holds in. CCSD(T) is a composite estimate of its basis limit in a vacuum, with ωB97M-V's solvation energy added: Hartree–Fock in quadruple zeta, MP2's correlation extrapolated from triple and quadruple zeta (both by PySCF), and Psi4's DLPNO-CCSD(T) less its local MP2 in triple zeta, with its normal cut-offs, but for a tight one on pairs and looser ones on triples. The bases are jun-cc-pV(n+d)Z for H, B to F and Al to Cl, cc-pwCVnZ for the d block, and aug-cc-pwCVnZ less its highest diffuse shell for the heavier p block, with core potentials from Cu on. The d block's outer cores and the heavier p block's d shells are correlated, and other cores are frozen. On 14 small reactions of ours, the local approximation was 0.014 eV (0.6% of their mean size) from canonical CCSD(T) on average, and at most 0.04 eV (3%), and bound every complex a little too weakly.", "water": "With outer waters, a water molecule's chemical potential is the step from (H₂O)₁₂ to (H₂O)₁₃, by the means of about 16 searches of each. Without them, it's that of one molecule in the continuum, at 55.34 mol/L.", "properties": "Charges, spins and Wiberg's bond orders are of ωB97M-V's orbitals in SMD, in intrinsic atomic orbitals that are built on the free atoms' Hartree–Fock orbitals. The frontier levels are that calculation's too, where the lowest empty one is often a diffuse state, and the dipole is about the centre of mass.", "tests": "Of 464 species that were searched again with twice the starts, 13 came out over 14 kJ/mol lower with outer waters, which is 2.5 powers of ten in a constant, and 13 as much higher. The largest fall was 25 kJ/mol. Of 925 searches of outer waters on ions that had several, 1 ended over 25 kJ/mol above their middle one, or the lower of two. Such a stray is left out, but wouldn't be noticed in a complex with a ligand, which nearly always has only one. In 189 reactions with no outer waters, ωB97M-V/def2-QZVPPD was 2.9 kJ/mol from the main method on average (4.2% of their free energies' mean size). In 189 reactions with no outer waters, ωB97M-V by Psi4 was 0.9 kJ/mol from the main method on average (1.3% of their free energies' mean size).", "runs": "The runs below include those on rival forms, whose warnings needn't apply to the forms that are used."}, "results": [{"model": "with 12 outer waters", "equation": "[GeF₄(OH)₂]²⁻ + HF ⇌ [GeF₅(OH)]²⁻ + H₂O", "known_error": "We found too few measured constants of this sort to check it. As a rough guide, this is the check of our binding constants. Against 553 binding constants that were measured, or follow from measured constants, ωB97M-V's values with 12 outer waters were 2.5 powers of ten off on average (50% of their mean size), with a mean error of +1.8.", "scatter": "Independent searches of one solute's outer waters scatter by about 6 kJ/mol, which here is a standard deviation of about 1.5 in the value.", "log₁₀ K of exchange": {"ωB97M-V": 6.0, "PBE0-D3(BJ)": 5.2, "r²SCAN-D4": 5.0, "CCSD(T)": 5.6}, "agreement": "The 4 methods agree in sign, and span 1.0, or 17% of ωB97M-V's value. They share the structures and the model of the water, whose errors aren't in that spread."}, {"model": "with no outer waters", "equation": "[GeF₄(OH)₂]²⁻ + HF ⇌ [GeF₅(OH)]²⁻ + H₂O", "known_error": "We found too few measured constants of this sort to check it. As a rough guide, this is the check of our binding constants. Against 553 binding constants that were measured, or follow from measured constants, ωB97M-V's values with no outer waters were 9.3 powers of ten off on average (185% of their mean size), with a mean error of +9.3.", "log₁₀ K of exchange": {"ωB97M-V": 9.4, "PBE0-D3(BJ)": 9.4, "r²SCAN-D4": 9.8, "LC-ωPBE-D3(BJ)": 9.7, "CCSD(T)": 9.1}, "agreement": "The 5 methods agree in sign, and span 0.7, or 7% of ωB97M-V's value. They share the structures and the model of the water, whose errors aren't in that spread.", "in_another_continuum": {"ωB97M-V in C-PCM": 10.1}}], "free_energy's_parts_kJ_per_mol": {"ωB97M-V energy in a vacuum": -73.2, "ωB97M-V SMD solvation": 7.6, "B3LYP-D4 nuclear motion, with spin and symmetry": 11.8, "total with no outer waters": -53.8, "ωB97M-V change to the model with outer waters": 19.8, "total with 12 outer waters": -34.0}, "species": [{"species": "[GeF₄(OH)₂]²⁻", "spin": "singlet", "coordination_number": 6, "shape": "octahedral", "opposite_each_other": ["F and F", "F and OH", "F and OH"], "bonds_to_the_centre": [{"donor": "F", "B3LYP-D4_lengths_Å": [1.854, 1.859, 1.865, 1.871], "ωB97M-V_bond_orders": [0.49, 0.48, 0.48, 0.47]}, {"donor": "OH", "B3LYP-D4_lengths_Å": [1.871, 1.872], "ωB97M-V_bond_orders": [0.6, 0.6]}], "ωB97M-V_charges_e": {"Ge": 1.8, "F, on average": -0.66, "OH, on average": -0.57}, "most_positive_proton": {"on": "O", "ωB97M-V_charge_e": 0.383, "B3LYP-D4_bond_length_Å": 0.968}, "ωB97M-V_levels_eV": {"highest filled": -10.311, "lowest empty": 0.906}, "ωB97M-V_dipole_D": 3.77, "ωB97M-V_SMD_solvation_energy_kJ_per_mol": -902.8, "CCSD_T1_diagnostic": 0.014, "B3LYP-D4_zero_point_energy_kJ_per_mol": 91.3, "symmetry_number": 2, "searched": {"relaxations by the learned potential": 352, "constitutions ranked by DFT": 4, "forms that DFT began to relax": 7}, "its_clusters_with_outer_waters": [{"hydrogen_bonds_given_to_the_outer_waters": 2, "hydrogen_bonds_taken_from_them": 8, "ωB97M-V_charge_on_them_e": -0.45, "B3LYP-D4_bonds_to_the_centre_Å": {"F": [1.855, 1.864, 1.865, 1.867], "OH": [1.851, 1.86]}, "ωB97M-V_chemical_potential_less_that_with_no_outer_waters_kJ_per_mol": -20.5}]}, {"species": "HF", "spin": "singlet", "most_positive_proton": {"on": "F", "ωB97M-V_charge_e": 0.511, "B3LYP-D4_bond_length_Å": 0.936}, "ωB97M-V_most_negative_donor's_charge_e": -0.51, "ωB97M-V_levels_eV": {"highest filled": -14.327, "lowest empty": 2.126}, "ωB97M-V_dipole_D": 2.17, "ωB97M-V_SMD_solvation_energy_kJ_per_mol": -17.9, "CCSD_T1_diagnostic": 0.01, "B3LYP-D4_zero_point_energy_kJ_per_mol": 23.4, "symmetry_number": 1, "searched": {"relaxations by the learned potential": 88, "constitutions ranked by DFT": 1, "forms that DFT began to relax": 1}, "its_clusters_with_outer_waters": [{"hydrogen_bonds_given_to_the_outer_waters": 1, "hydrogen_bonds_taken_from_them": 2, "ωB97M-V_charge_on_them_e": 0.17, "ωB97M-V_chemical_potential_less_that_with_no_outer_waters_kJ_per_mol": -12.1}, {"hydrogen_bonds_given_to_the_outer_waters": 1, "hydrogen_bonds_taken_from_them": 1, "ωB97M-V_charge_on_them_e": 0.16, "ωB97M-V_chemical_potential_less_that_with_no_outer_waters_kJ_per_mol": -9.1}, {"hydrogen_bonds_given_to_the_outer_waters": 1, "hydrogen_bonds_taken_from_them": 2, "ωB97M-V_charge_on_them_e": 0.17, "ωB97M-V_chemical_potential_less_that_with_no_outer_waters_kJ_per_mol": -8.6}]}, {"species": "[GeF₅(OH)]²⁻", "spin": "singlet", "coordination_number": 6, "shape": "octahedral", "opposite_each_other": ["F and F", "F and F", "F and OH"], "bonds_to_the_centre": [{"donor": "F", "B3LYP-D4_lengths_Å": [1.842, 1.846, 1.853, 1.853, 1.853], "ωB97M-V_bond_orders": [0.49, 0.5, 0.49, 0.49, 0.49]}, {"donor": "OH", "B3LYP-D4_lengths_Å": [1.856], "ωB97M-V_bond_orders": [0.62]}], "ωB97M-V_charges_e": {"Ge": 1.84, "F, on average": -0.66, "OH": -0.56}, "most_positive_proton": {"on": "O", "ωB97M-V_charge_e": 0.386, "B3LYP-D4_bond_length_Å": 0.968}, "ωB97M-V_levels_eV": {"highest filled": -10.543, "lowest empty": 0.937}, "ωB97M-V_dipole_D": 2.26, "ωB97M-V_SMD_solvation_energy_kJ_per_mol": -882.4, "CCSD_T1_diagnostic": 0.0137, "B3LYP-D4_zero_point_energy_kJ_per_mol": 62.1, "symmetry_number": 4, "searched": {"relaxations by the learned potential": 352, "constitutions ranked by DFT": 2, "forms that DFT began to relax": 5}, "B3LYP-D4_harmonic_wavenumbers_cm⁻¹": "182 183 198 207 288 296 308 314 315 316 429 438 523 532 551 588 903 3807", "B3LYP-D4_atoms_Å": "Ge 0.000 0.000 0.000; F 0.034 0.295 -1.829; F -1.811 0.336 0.021; F 1.829 -0.298 -0.019; F 0.319 1.805 0.220; F 0.000 -0.143 1.847; O -0.348 -1.810 -0.218; H 0.498 -2.281 -0.247", "its_clusters_with_outer_waters": [{"hydrogen_bonds_given_to_the_outer_waters": 1, "hydrogen_bonds_taken_from_them": 7, "ωB97M-V_charge_on_them_e": -0.35, "B3LYP-D4_bonds_to_the_centre_Å": {"F": [1.844, 1.846, 1.849, 1.85, 1.852], "OH": [1.837]}, "ωB97M-V_chemical_potential_less_that_with_no_outer_waters_kJ_per_mol": -19.6}], "the_first_cluster's_B3LYP-D4_atoms_Å": "Ge 0.000 0.000 0.000; F 0.789 0.678 -1.533; F -1.634 0.665 -0.535; F 1.644 -0.597 0.601; F 0.363 1.626 0.794; F -0.768 -0.505 1.605; O -0.361 -1.613 -0.803; H 0.465 -2.078 -1.094; O -2.437 -3.234 -0.188; H -1.643 -2.688 -0.420; H -2.907 -3.360 -1.044; O -0.591 0.949 -3.860; H 0.059 1.011 -4.577; H -0.057 0.912 -3.036; O -5.504 -1.177 -1.788; H -4.940 -0.991 -0.993; H -6.347 -1.492 -1.430; O 1.914 1.772 3.033; H 1.361 1.728 2.223; H 1.974 2.717 3.236; O 0.226 -3.592 -4.120; H -0.440 -2.897 -3.885; H -0.256 -4.431 -4.062; O -1.186 -3.045 2.409; H -1.124 -2.094 2.171; H -1.681 -3.426 1.660; O -3.796 -0.831 0.314; H -3.077 -0.225 0.039; H -3.371 -1.719 0.257; O -1.476 -1.627 -3.272; H -1.113 -1.574 -2.348; H -1.266 -0.743 -3.651; O -3.723 -3.142 -2.704; H -4.427 -2.506 -2.441; H -2.991 -2.567 -3.024; O 1.765 -2.970 -1.868; H 1.286 -3.313 -2.656; H 1.922 -3.745 -1.280; O 1.582 -3.049 1.920; H 1.639 -2.182 1.468; H 0.623 -3.151 2.120; O 2.130 -4.938 0.048; H 1.968 -4.280 0.775; H 3.050 -5.222 0.165"}], "run_times": ["a search by a learned potential (OrbMol-v2, with a cheap continuum), with single points by B3LYP-D4 in C-PCM water in PySCF, 4 runs (2 to 9 atoms): 18 to 82 s each on 8 vCPUs (AMD EPYC).", "relaxation of the likeliest forms by B3LYP-D4 in C-PCM water, in PySCF, 4 runs (2 to 9 atoms): 16 to 161 s each on 4 vCPUs (AMD EPYC, Intel Xeon).", "a search by a learned potential (OrbMol-v2, with a cheap continuum), with single points and forces by B3LYP-D4 in C-PCM water in PySCF, 2 runs (8 to 9 atoms): 76 to 77 s each on 8 vCPUs (AMD EPYC).", "vibrations by B3LYP-D4 in C-PCM water, in PySCF, 4 runs (2 to 9 atoms): 5 to 179 s each on 4 vCPUs (AMD EPYC, Intel Xeon).", "def2-TZVPD single points in PySCF, in four functionals in SMD water, and in ωB97M-V also in C-PCM and a vacuum, 8 runs (2 to 9 atoms): 9 to 157 s each on 4 vCPUs (AMD EPYC).", "a search of outer waters by a learned potential (OrbMol-v2, with a cheap continuum), 5 runs (38 to 45 atoms): 374 to 795 s each on 32 vCPUs (AMD EPYC, Intel Xeon).", "relaxation with outer waters by B3LYP-D4 in C-PCM water, in PySCF, 5 runs (38 to 45 atoms): 313 to 825 s each on 16 vCPUs (AMD EPYC, Intel Xeon).", "vibrations with outer waters by B3LYP-D4 in C-PCM water, in PySCF, 6 runs (38 to 45 atoms): 856 to 1,777 s each on 32 vCPUs (AMD EPYC, Intel Xeon).", "def2-TZVPD single points in PySCF, in three functionals in SMD water, 2 runs (44 to 45 atoms): 618 to 969 s each on 16 vCPUs (AMD EPYC, Intel Xeon).", "def2-TZVPD single points in PySCF, in three functionals in SMD water, 3 runs (38 atoms): 551 to 857 s each on 8 vCPUs (AMD EPYC, Intel Xeon)."]}